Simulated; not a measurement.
{"formula": "Pd2VTe6", "space_group": "C2/m", "property": "electric field gradients and quadrupole couplings", "method": {"name": "r²SCAN+rVV10", "program": "our DFT code", "known_error": "In our tests on 74 crystals, none a known magnet or with a U, 83 quadrupole couplings lay typically 10% from the measured ones, but small ones can be far off, and in four salts with nearly degenerate d orbitals Fe's Mössbauer splittings were mostly 1.6 to 3 times too large."}, "notes": ["The gradients are for atoms at rest. Vzz is the tensor's principal value of largest size. A coupling is the size of eQVzz/h, for the isotope's tabulated quadrupole moment Q (Stone, IAEA, INDC(NDS)-0833, 2021). A site's number counts its element's sites in the structure's order.", "Spin–orbit coupling is left out, which can move the gradients at and beside Te. In our tests it moved some heavy elements' by next to nothing, and Bi's in Bi₂Se₃ by over half.", "The gradient at Pd is what is left of large parts that cancel. In our repeats of gradients over 0.3 × 10²¹ V/m² that passed our other checks, our DFT code's and VASP's sizes differed by over a quarter at 3 of 36 sites of Pd and 12 of 55 of Pt.", "The gradients are those of the magnetic state, whose order, uneven filling of the orbitals or slight distortion can give a site a gradient or an asymmetry that the structure's symmetry forbids. Where it makes a site's atoms differ, the largest is given. An NQR line leaves out the hyperfine field of that order, which would split it.", "The remaining notes are on the crystal's structure and ground state.", "r²SCAN+rVV10 can give a metal moments that are too large, or that the real one lacks, and can choose the wrong order."], "caution": "Some of these results are doubtful; see the notes after them.", "structure": {"cell": {"a": 20.85, "b": 3.949, "c": 5.573, "beta": 91.12}, "sites": [["Pd", "4i", 0.3336, 0, 1.0068], ["V", "2a", 0, 0, 0], ["Te", "4i", 0.114, 0, 0.2514], ["Te", "4i", 0.2779, 0.5, 0.2504], ["Te", "4i", 0.4459, 0, 0.2742]], "relaxed_in": "r²SCAN+rVV10", "starting_structure": "a calculated one from the Alexandria database"}, "values": {"sites": {"Pd": {"Vzz_1e21_V_per_m2": -1.83, "asymmetry": 0.83, "isotope": "105Pd", "quadrupole_coupling_size_MHz": 29.2, "highest_NQR_line_MHz": 7.95}, "V": {"Vzz_1e21_V_per_m2": -5.64, "asymmetry": 0.4, "Vzz_axis": "towards a neighbouring Te", "isotope": "51V", "quadrupole_coupling_size_MHz": 7.09, "highest_NQR_line_MHz": 1.49}, "Te1": {"Vzz_1e21_V_per_m2": -33.4, "asymmetry": 0.38}, "Te2": {"Vzz_1e21_V_per_m2": 12.6, "asymmetry": 0.24}, "Te3": {"Vzz_1e21_V_per_m2": 30.2, "asymmetry": 0.21}}}, "ground_state": {"method": "r²SCAN+rVV10", "program": "our DFT code", "energy_above_hull_meV_per_atom": 63, "magnetic_order": "ferromagnetic", "kind_of_order_is_decided_in_this_method": false}, "notes_on_the_results": {"notes": ["By Löwdin's projections, V's d orbitals hold 3.81 electrons, and dxy + dx²−y² − (dxz + dyz)/2 − dz² is −0.36, with z along the axis of Vzz. These counts move charge from anions to cations, so they compare only between sites with like neighbours, and to about 0.03 electron. A positive imbalance makes Vzz more positive, but uneven p orbitals, which aren't counted, often outweigh it.", "At Pd, Te1, Te2 and Te3, a coarser mesh of k-points may change the gradient by up to a quarter, or by 0.04 × 10²¹ V/m² where it is small.", "Where the asymmetry is near 1, Vzz's sign and axis say little.", "The remaining notes are on the crystal's structure and ground state.", "The crystal's relaxation moved far from the starting structure.", "The magnetic order is undecided, since the lowest states are too close to rank with confidence."]}, "run_times": {"this_property": ["Our DFT code, r²SCAN+rVV10 single point with electric field gradients, 2 runs (18 atoms, spin-polarised): 6.1 min (224 k-points) and 16 min (480 k-points) on 16 vCPUs (Intel Xeon).", "Our DFT code, r²SCAN+rVV10 single point (18 atoms, 240 k-points, spin-polarised): 7.2 min on 16 vCPUs (Intel Xeon).", "Together these used 7.8 vCPU-hours."]}}